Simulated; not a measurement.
{"formula": "BaLa2S4", "space_group": "Pnma", "property": "relaxed structure and formation energy", "method": {"name": "r²SCAN+rVV10", "program": "dft", "known_error": "On compounds with a large volume per atom in our tests, it missed measured formation enthalpies by 0.06 eV per atom and volumes by 1.7% on average. Its competing phases and elements may have used any of our builds. Put on one zero, their energies agreed within 0.13 meV per atom in nine of ten, but about one magnetic run in fifty ended in another state."}, "notes": ["A learned potential took the relaxation's first steps, and DFT finished it. No distortion of lower symmetry was looked for, except any that an order of spins or orbitals brings, so the crystal may be unstable against one.", "The hull is built from a list of measured and predicted phases of these elements, in the same method. Most of those were relaxed by a learned potential and then loosely by DFT, which in a few left the potential's cell as it was.", "A label such as La1 counts that element's sites, in the structure's order.", "The formation energy is relative to bcc Ba, double hcp La and orthorhombic S₈.", "The gap in r²SCAN+rVV10 is typically 20 to 30% too narrow, by our tests."], "structure": {"cell": {"a": 11.976, "b": 4.318, "c": 14.998}, "sites": [["Ba", "4c", 0.236, 0.25, 0.1559], ["La", "4c", 0.3951, 0.25, 0.3995], ["La", "4c", 0.4379, 0.25, 0.8888], ["S", "4c", -0.0037, 0.25, 0.2815], ["S", "4c", 0.1503, 0.25, 0.5085], ["S", "4c", 0.2253, 0.25, 0.8116], ["S", "4c", 0.4406, 0.25, 0.5855]], "relaxed_in": "r²SCAN+rVV10", "before_relaxation": {"source": "a calculated one from the Alexandria database", "space_group": "Pnma", "cell": {"a": 12.233, "b": 4.318, "c": 15.103}, "sites": [["Ba", "4c", 0.2436, 0.25, 0.1561], ["La", "4c", 0.4062, 0.25, 0.3959], ["La", "4c", 0.4321, 0.25, 0.8909], ["S", "4c", 0.0037, 0.25, 0.282], ["S", "4c", 0.1422, 0.25, 0.5128], ["S", "4c", 0.2194, 0.25, 0.8161], ["S", "4c", 0.4341, 0.25, 0.5833]]}}, "values": {"formation_energy_eV_per_atom": -2.527, "energy_above_hull_meV_per_atom": 0, "cohesive_energy_eV_per_atom": 5.81, "band_gap_eV": 2.2, "gap_is_direct": true, "least_direct_gap_eV": 2.2, "density_g_per_cm3": 4.65, "volume_Å3_per_atom": 27.7, "magnetic_order": "none", "dimensions_of_bonding": 3, "is_polar": false, "nearest_neighbours_Å": {"La–S": 2.8, "Ba–S": 3.2}, "neighbours": {"Ba": "8 S at 3.20 to 3.43 Å", "La1": "7 S (6 at 2.84 to 2.97 and 1 at 3.36 Å)", "La2": "6 S at 2.80 to 3.00 Å [LaS₆ octahedron, angles 84 to 101°]", "S1 and S3": "3 La at 2.80 to 2.97 Å and 2 Ba at 3.21 to 3.43 Å", "S2": "4 La (1 at 2.97, 2 at 3.00 and 1 at 3.36 Å) and 2 Ba at 3.38 Å", "S4": "3 La (1 at 2.84 and 2 at 2.93 Å) and 2 Ba at 3.20 Å"}, "lowest_mixture_of_other_formulas": [{"formula": "La2S3", "space_group": "Pnma", "share_of_atoms": 0.714, "formation_energy_eV_per_atom": -2.538, "structure_is_from": "the Materials Project"}, {"formula": "BaS", "space_group": "Fm-3m", "share_of_atoms": 0.286, "formation_energy_eV_per_atom": -2.448, "structure_is_from": "the Materials Project"}], "energy_above_that_mixture_meV_per_atom": -14}, "measured": ["Measured on BaLa2S4 (Th3P4 type, I-43d): density 5.09 g/cm³ (X-ray density)."], "notes_on_the_results": {"notes": ["Through its 8 S, Ba shares faces with 2 Ba and 2 La, edges with 7 La, and corners with 2 Ba and 6 La. Through its 7 S, La1 shares faces with 2 Ba, edges with 2 Ba and 6 La, and corners with 4 Ba and 3 La. Through its 6 S, La2 shares edges with 5 Ba and 6 La, and corners with 2 Ba and 3 La (La–S–La 130 to 178°).", "Another structure of this formula, one from the Materials Project in space group I-42d, lies 3 meV per atom above the crystal, which counts as a tie, and its volume is about 8% smaller.", "No moments survive from a start with parallel spins.", "The band gap is direct, at Γ."]}, "run_times": {"relaxation_and_ground_state": ["The learned potential PET-MAD, first guess at the structure, which DFT may not use (28 atoms): 15 s on 4 vCPUs (AMD EPYC).", "r²SCAN+rVV10 single point, 2 runs (28 atoms): 13 s (12 k-points, spin-polarised) and 18 s (60 k-points) on 16 vCPUs (AMD EPYC).", "r²SCAN+rVV10 relaxation (28 atoms, 12 k-points, 6 steps): 20 s on 16 vCPUs (AMD EPYC).", "r²SCAN+rVV10 single point with band energies, 2 runs (28 atoms, 12 k-points): 16 s (bands at 4 k-points) and 29 s (bands at 45 k-points) on 16 vCPUs (AMD EPYC).", "Together these used 27 vCPU-minutes."]}}